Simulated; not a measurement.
{"what": "The passage of one Si atom through monolayer h-BN with a single B vacancy.", "series": ["Non-metal atoms through monolayer h-BN with a single B vacancy (the atom changes)", "Si atoms through openings in monolayer h-BN (the opening changes)"], "method": "Plane-wave PAW DFT in VASP 6.6.1, with Gaussian smearing of 0.01 eV, and a correction of the energy for the cell's dipole. Structures, and every value that names no other method, are from r²SCAN+rVV10 on Γ alone, at its own lattice constant. Structures, paths and vibrations are on quicker settings (450 eV, coarser grids and softer datasets), and the values under energies are single points at 500 eV. At each minimum and top the next lower total moment was tried too. So was the next higher, if the free guest and the empty sheet have that much, if moments were opposed, or if the gap for turning a spin was under 1.2 eV. Where a low-lying state had two or more unpaired electrons on separate atoms, one start with those opposed was tried as well. The values of HSE06+D3(BJ), rev-vdW-DF2, RPBE+D3(0) are single points at those structures, from r²SCAN+rVV10's lowest spin state and any of another total within 0.4 eV, and not their own minima or saddles. D3 is added by the library dftd3, with no three-body term. The periodic cell is neutral, with one guest, and the sheet free-standing, with no substrate or field. Spin is collinear, with no spin–orbit coupling. Energies are static, with no zero-point or thermal terms, except where they say so.", "search": "The learned potential PET-MAD-S 1.6 proposed the structures: it dropped the atom on up to ten spots of each face (or of one, where they're alike) and put it at 16 random places in the sheet, all within 2.3 Å of the defect's middle, and relaxed 1 way through, of which 1 had its minima relaxed in DFT. The minima and tops given here were then relaxed in r²SCAN+rVV10, with every atom free and the cell fixed, by our own optimiser. A hop's images were roughly relaxed across it, each with a spring to its proposed place, and its saddle was then converged with no spring. A saddle's order was tested only in the guest's own vibrations. The atom was also dropped into the widest channel in r²SCAN+rVV10 itself, and straight over the potential's best landing if that lay within the sheet and no other drop had reached it. The path is the lowest over all those hops, which may be joined through copies by symmetry. Hops that looked far lower than the highest weren't climbed. No path was tried on which the atom stays behind in place of one of the sheet's, or carries one away, so a lower route may exist.", "lab_check": "This kind missed its only measured barrier: r²SCAN+rVV10 gives 4.2 eV for H through flat graphene, four times the 1.0 eV that one lab infers for it (Sun et al., arXiv:1912.09220), perhaps of another process. H's binding to graphene is within 3% of a value inferred from its lifetime on graphite, and Si's bond in graphene's vacancy within 4% of its imaged length. Six of seven observed sites or moments are right. The exception is H on h-BN, which is seen on B in a thin film, and here rests unbonded. Nothing is checked for the chalcogenides, or for a barrier at a defect.", "known_errors": "The search can miss a lower path or minimum. Two random cases that were searched again, harder and from another seed, gave the same within 1 meV, which is too few to say how often. The cell's size is still untested for atoms. The other functionals are at the main one's lattice constant, so part of their spread is strain. In graphene and h-BN, RPBE gains about 0.8 eV for each Å by which the sheet's bonds lengthen in all, which can be most of a low barrier, and rev-vdW-DF2 a third of that. ", "definitions": "A minimum counts if the guest has pulled none of the sheet's atoms from its place and lies within 3.1 Å of the defect's axis, or else only where no other was found. A landing is the lowest such one that an atom dropped from that side relaxed into, which can lie within the sheet, or any lower one on the paths at over 0.5 Å from the middle on that side, if the way from there has the same top. A barrier is the path's top over that landing, so it leaves out the energy to get away again afterwards. The binding energy is the free atom's and the empty sheet's, less that of the deepest minimum that counts, which needn't lie on the path. A height is over the sheet's middle plane, as that lies about the atom. ", "empty_sheet": {"cell": "N36B35", "lattice_constant_A": 2.498, "faces_are_alike": true, "widest_straight_channel_radius_to_the_nuclei_A": 1.55, "buckling_A": 0.58, "cell_moment_muB": {"r²SCAN+rVV10": 1.0, "HSE06+D3(BJ)": 1.0, "rev-vdW-DF2": 1.0, "RPBE+D3(0)": 1.0}, "largest_opposed_moments_in_the_atoms'_spheres_muB": {"r²SCAN+rVV10": [0.61, -0.55], "HSE06+D3(BJ)": [0.62, -0.57], "rev-vdW-DF2": [0.52, -0.38], "RPBE+D3(0)": [0.53, -0.42]}, "gap_between_the_cells_levels_at_Γ_eV": {"r²SCAN+rVV10": 1.27, "HSE06+D3(BJ)": 2.17}, "about": "It was relaxed from the lowest form that an earlier search, in our DFT code, had found from starts near the plain cut. One whose atoms have hopped to other sites could be lower.", "largest_move_as_the_opening_relaxed_A": 0.33}, "free_atom_moment_muB": {"r²SCAN+rVV10": 2.0, "HSE06+D3(BJ)": 2.0, "rev-vdW-DF2": 2.0, "RPBE+D3(0)": 2.0}, "outcome": "In r²SCAN+rVV10 the top lies 9.6 eV under the free atom, so the barrier and any rate are only those of moving between two bound sites, and not of getting free. In r²SCAN+rVV10 the opening holds the atom 11.1 eV more tightly than the perfect sheet's face does, so getting away costs more than passing.", "energies": {"barrier_from_above_eV": {"r²SCAN+rVV10": 2.26, "HSE06+D3(BJ)": 2.33, "rev-vdW-DF2": 2.11, "RPBE+D3(0)": 2.34}, "binding_energy_eV": {"r²SCAN+rVV10": 11.87, "HSE06+D3(BJ)": 12.18, "rev-vdW-DF2": 11.64, "RPBE+D3(0)": 11.08}, "top_over_the_free_atom_eV": {"r²SCAN+rVV10": -9.61, "HSE06+D3(BJ)": -9.86, "rev-vdW-DF2": -9.53, "RPBE+D3(0)": -8.74}, "deepest_minimum_over_an_adatom_on_the_perfect_sheet_eV": {"r²SCAN+rVV10": -11.12, "HSE06+D3(BJ)": -11.4, "rev-vdW-DF2": -10.86, "RPBE+D3(0)": -10.42}, "top_over_an_adatom_on_the_perfect_sheet_eV": {"r²SCAN+rVV10": -8.86, "HSE06+D3(BJ)": -9.08, "rev-vdW-DF2": -8.75, "RPBE+D3(0)": -8.08}}, "agreement": {"barrier_from_above": "The 4 functionals span 0.23 eV (10% of r²SCAN+rVV10's value), and agree on the sign.", "binding_energy": "The 4 functionals span 1.10 eV (9% of r²SCAN+rVV10's value), and agree on the sign.", "top_over_the_free_atom": "The 4 functionals span 1.12 eV (12% of r²SCAN+rVV10's value), and agree on the sign."}, "the_guest's_vibrations_per_cm": {"about": "Harmonic, and negative where imaginary. The sheet is held still, so the top's lowest, which is taken as the one along the path, can be real. Those under about 100, or 200 for H, are within the noise.", "at_the_landing_from_above": [446, 612, 613], "at_the_top": [-1178, 759, 760]}, "what_zero_point_energy_would_add_to_the_barrier_eV": -0.01, "rates": {"about": "Passages a second of an atom at the upper landing, by harmonic transition-state theory with no tunnelling: the prefactor times exp(−barrier/kT). The prefactor has only the guest's own vibrations and zero-point energy, with the sheet held still and soft or imaginary modes taken as at least 50 cm⁻¹, so it's rough, by a factor of ten or more. It leaves out getting away on the far side, and the atom's leaving, pairing or etching the sheet by easier ways.", "at_25_C": {"log10_of_the_prefactor_per_s": 12.9, "log10_of_the_rate_per_s": {"r²SCAN+rVV10": -25.3, "HSE06+D3(BJ)": -26.5, "rev-vdW-DF2": -22.8, "RPBE+D3(0)": -26.7}, "spread_in_decades": 3.9}, "at_400_C": {"log10_of_the_prefactor_per_s": 12.9, "log10_of_the_rate_per_s": {"r²SCAN+rVV10": -4.0, "HSE06+D3(BJ)": -4.5, "rev-vdW-DF2": -2.9, "RPBE+D3(0)": -4.6}, "spread_in_decades": 1.7}}, "landing_from_above": {"height_A": 0.87, "nearest_neighbours_A": {"N": [1.7, 1.7, 1.7]}, "moment_in_the_guest's_paw_sphere_muB": 0.25, "guest_bader_charge_e": 2.31, "largest_move_of_a_sheet_atom_A": 0.89, "cell_moment_muB": {"r²SCAN+rVV10": 1.0, "HSE06+D3(BJ)": 1.0, "rev-vdW-DF2": 1.0, "RPBE+D3(0)": 1.0}, "gap_between_the_cells_levels_at_Γ_eV": {"r²SCAN+rVV10": 2.38, "HSE06+D3(BJ)": 2.9}}, "top_of_the_path": {"height_A": 0.24, "nearest_neighbours_A": {"N": [1.63, 1.63, 1.63]}, "moment_in_the_guest's_paw_sphere_muB": 0.03, "guest_bader_charge_e": 2.65, "largest_move_of_a_sheet_atom_A": 0.91, "cell_moment_muB": {"r²SCAN+rVV10": 1.0, "HSE06+D3(BJ)": 1.0, "rev-vdW-DF2": 1.0, "RPBE+D3(0)": 1.0}, "gap_between_the_cells_levels_at_Γ_eV": {"r²SCAN+rVV10": 0.22, "HSE06+D3(BJ)": 0.57}, "energy_of_deforming_the_sheet_alone_eV": 0.61}, "path": {"about": "From above to below, in r²SCAN+rVV10 on the quicker settings. Energies count from the landing from above, and the images' include the smearing's entropy. Images are only roughly relaxed, on springs, and can lie a few per cent over a saddle. Of two humps in a hop that mirror each other only one was climbed.", "steps": [{"minimum_eV": 0.0, "height_A": 0.87, "nearest_neighbours_A": {"N": [1.7, 1.7, 1.7]}}, {"hop": "climbed", "top_eV": 2.27, "images_height_A": [0.87, 0.68, 0.48, 0.33, 0.24, -0.04, -0.33, -0.54, -0.69, -0.87], "images_eV": [0.0, 0.17, 0.45, 1.06, 2.27, 1.11, 0.64, 0.4, 0.16, 0.0], "images_cell_moment_muB": [1.0, 1.0, 1.0, 1.0, 1.0, 1.0, 1.0, 1.0, 1.0, 1.0]}, {"minimum_eV": 0.0, "height_A": -0.87, "nearest_neighbours_A": {"N": [1.7, 1.7, 1.7]}}], "crosses_this_far_from_the_axis_A": 0.0}, "structures": {"about": "Cartesian positions in Å, from r²SCAN+rVV10, of the guest and then of 24 of the sheet's atoms about its way.", "cell": [[14.99, 0.0, 0.0], [-7.495, 12.982, 0.0], [0.0, 0.0, 14.0]], "empty": ["N 1.34 -0.77 -0.01", "B -1.26 2.15 0.11", "N 0.02 1.58 0.28", "N -1.25 3.61 0.11", "B 1.22 -2.18 0.00", "N 2.49 -2.88 0.02", "B 2.49 0.03 -0.01", "N 3.75 -0.72 -0.02", "B 1.28 2.18 0.11", "N 2.52 1.46 0.01", "B 0.00 4.33 0.10", "N 1.26 3.63 0.10", "B 3.74 -2.16 0.00", "B 3.76 2.18 -0.01", "N -3.75 -0.73 -0.11", "B -3.75 -2.17 -0.10", "N -2.51 -2.90 -0.10", "B -2.50 0.01 -0.12", "N -1.36 -0.81 -0.30", "B -3.75 2.16 0.00", "N -2.50 1.44 -0.01", "B 0.00 -4.34 0.01", "B -1.25 -2.20 -0.12", "N -0.01 -2.91 -0.02"], "landing_from_above": ["Si 0.00 0.00 1.23", "N 1.37 -0.79 0.59", "B -1.26 2.21 0.31", "N 0.00 1.58 0.58", "N -1.26 3.62 0.05", "B 1.28 -2.20 0.32", "N 2.51 -2.90 0.06", "B 2.54 -0.01 0.32", "N 3.77 -0.72 0.06", "B 1.26 2.21 0.31", "N 2.50 1.45 0.29", "B 0.00 4.34 -0.02", "N 1.26 3.62 0.05", "B 3.76 -2.17 0.00", "B 3.75 2.16 0.08", "N -3.77 -0.72 0.06", "B -3.75 -2.17 -0.01", "N -2.51 -2.90 0.06", "B -2.54 -0.01 0.32", "N -1.37 -0.79 0.59", "B -3.75 2.16 0.08", "N -2.50 1.45 0.29", "B 0.00 -4.33 0.09", "B -1.28 -2.20 0.32", "N 0.00 -2.89 0.30"], "top_of_the_path": ["Si 0.00 0.00 0.63", "N 1.41 -0.82 0.61", "B -1.29 2.24 0.34", "N 0.00 1.63 0.61", "N -1.26 3.64 0.10", "B 1.30 -2.23 0.35", "N 2.52 -2.92 0.11", "B 2.58 -0.01 0.35", "N 3.79 -0.73 0.11", "B 1.29 2.24 0.35", "N 2.51 1.45 0.30", "B 0.00 4.35 0.03", "N 1.27 3.64 0.10", "B 3.77 -2.17 0.03", "B 3.75 2.17 0.08", "N -3.79 -0.73 0.10", "B -3.77 -2.17 0.02", "N -2.52 -2.92 0.10", "B -2.58 -0.01 0.34", "N -1.42 -0.82 0.61", "B -3.75 2.17 0.08", "N -2.51 1.45 0.30", "B 0.00 -4.34 0.08", "B -1.30 -2.23 0.34", "N 0.00 -2.90 0.30"]}, "run_times": ["r²SCAN+rVV10 relaxations of the perfect sheet's unit in VASP, at eight lattice constants (2 atoms): 412 s on 8 vCPUs (AMD EPYC).", "r²SCAN+rVV10 relaxation in VASP, with any trials of other spin states, 4 runs (71 to 72 atoms): 2,662 to 5,036 s each on 16 vCPUs (AMD EPYC).", "a search for resting places and paths, by the learned potential PET-MAD-S 1.6 (72 atoms): 138 s on 8 vCPUs (AMD EPYC).", "r²SCAN+rVV10 relaxation of one image across its path, in VASP, 18 runs (72 atoms): 608 to 3,634 s each on 16 vCPUs (AMD EPYC, Intel Xeon).", "r²SCAN+rVV10 search for a saddle in VASP, which didn't settle, 2 runs (72 atoms): 14,240 to 15,532 s each on 16 vCPUs (AMD EPYC).", "r²SCAN+rVV10 search for a saddle in VASP, with the guest's vibrations and any trials of other spin states there (72 atoms): 8,350 s on 16 vCPUs (AMD EPYC).", "single points in VASP, with any trials of other spin states, by r²SCAN+rVV10, rev-vdW-DF2, RPBE+D3(0), 3 runs (71 to 72 atoms): 1,147 to 1,707 s each on 16 vCPUs (AMD EPYC).", "single points in VASP, with any trials of other spin states, by r²SCAN+rVV10, HSE06+D3(BJ), 3 runs (71 to 72 atoms): 922 to 2,024 s each on 32 vCPUs (AMD EPYC).", "single points in VASP, with any trials of other spin states, by r²SCAN+rVV10 (71 atoms): 928 s on 16 vCPUs (AMD EPYC).", "the guest's vibrations by finite differences, in r²SCAN+rVV10, in VASP (72 atoms): 1,242 s on 16 vCPUs (AMD EPYC).", "single points in VASP, with any trials of other spin states, by r²SCAN+rVV10, rev-vdW-DF2, RPBE+D3(0) (1 atoms): 586 s on 8 vCPUs (AMD EPYC).", "single points in VASP, with any trials of other spin states, by r²SCAN+rVV10, HSE06+D3(BJ) (1 atoms): 366 s on 8 vCPUs (AMD EPYC).", "single points in VASP, with any trials of other spin states, by r²SCAN+rVV10 (1 atoms): 328 s on 8 vCPUs (AMD EPYC)."]}